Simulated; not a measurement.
{"formula": "C7H16ClN3SSn", "space_group": "P-1", "property": "relaxed structure and formation energy", "method": {"name": "r²SCAN+rVV10", "program": "dft", "known_error": "On molecular and organic crystals with hydrogen in our tests, none with a Hubbard U, it put 14 formation energies 0.1 eV per atom below their measured enthalpies, and made volumes 5% too small, on average. Its competing phases and elements may have used any of our builds. Put on one zero, their energies agreed within 0.13 meV per atom in nine of ten, but about one magnetic run in fifty ended in another state."}, "notes": ["DFT took every step of the relaxation. No distortion of lower symmetry was looked for, except any that an order of spins or orbitals brings, so the crystal may be unstable against one.", "The values with spin–orbit coupling rest on a further run, with no atom moved. All the others leave it out.", "The hull is built from a list of measured and predicted phases of these elements, in the same method. Most of those were relaxed by a learned potential and then loosely by DFT, which in a few left the potential's cell as it was.", "The formation energy leaves out zero-point energy, which matters with so much hydrogen, and in our tests those of compounds rich in N–H bonds lay 0.06 to 0.19 eV per atom below their measured enthalpies.", "The cohesive energy is relative to free atoms, and not to free molecules.", "An organic compound can lie far above the hull and still keep, since its bonds change only over high barriers.", "The groups are judged by their atoms' distances, and leave out bonds to metals.", "A label such as N1 counts that element's sites, in the structure's order.", "Our list of phases has no other structure of this formula, so none was compared.", "In a crystal of molecules, the gap in r²SCAN+rVV10 was typically 35 to 45% narrower than by G₀W₀ in our tests."], "caution": "Some of these results are doubtful; see the notes after them.", "values": {"formation_energy_eV_per_atom": -0.168, "energy_above_hull_meV_per_atom": 181, "cohesive_energy_eV_per_atom": 4.08, "band_gap_eV": 3.48, "gap_is_direct": false, "least_direct_gap_eV": 3.53, "density_g_per_cm3": 1.85, "volume_Å3_per_atom": 10.18, "magnetic_order": "none", "formation_energy_with_spin_orbit_eV_per_atom": -0.167, "band_gap_with_spin_orbit_eV": 3.48, "least_direct_gap_with_spin_orbit_eV": 3.53, "covalent_groups_of_non_metals_per_formula_unit": {"C5H10N3S": 1, "CH3": 2}, "dimensions_of_bonding": 0, "is_polar": false, "nearest_neighbours_Å": {"N–H": 1.01, "H–C": 1.09, "N–C": 1.29, "C–S": 1.77, "Sn–C": 2.13, "Sn–Cl": 2.56}, "neighbours": {"N1": "1 H at 1.01 Å and 2 C at 1.34 and 1.45 Å (C–N–C 122°)", "N2": "1 C at 1.30 Å and 1 N at 1.37 Å (C–N–N 116°)", "N3": "1 C at 1.29 Å, 1 N at 1.37 Å (C–N–N 116°) and 1 Sn at 2.34 Å", "H1, H3, H4, H5, H6, H7, H8, H9, H10, H11, H12, H13, H14, H15 and H16": "1 C at 1.09 to 1.10 Å", "H2": "1 N at 1.01 Å, facing 1 S at 2.42 Å (N–H···S 165°)", "Sn": "2 C at 2.13 Å (133° apart), 1 N at 2.34 Å, 1 S at 2.46 Å and 1 Cl at 2.56 Å [SnC₂NSCl trigonal bipyramid]", "C1 and C6": "3 H at 1.09 Å and 1 Sn at 2.13 Å", "C2": "2 N at 1.30 and 1.34 Å (118° apart) and 1 S at 1.77 Å", "C3": "3 H at 1.09 Å and 1 N at 1.45 Å", "C4": "1 N at 1.29 Å and 2 C at 1.49 Å", "C5 and C7": "3 H at 1.09 to 1.10 Å and 1 C at 1.49 Å", "S": "1 C at 1.77 Å and 1 Sn at 2.46 Å (C–S–Sn 98°)", "Cl": "1 Sn at 2.56 Å"}, "lowest_mixture_of_other_formulas": [{"formula": "NH3", "space_group": "P2_13", "share_of_atoms": 0.276, "formation_energy_eV_per_atom": -0.365, "structure_is_from": "the Materials Project"}, {"formula": "CH4", "space_group": "I-43m", "share_of_atoms": 0.259, "formation_energy_eV_per_atom": -0.258, "structure_is_from": "the Materials Project"}, {"formula": "NH4Cl", "space_group": "P-43m", "share_of_atoms": 0.207, "formation_energy_eV_per_atom": -0.706, "structure_is_from": "the Materials Project"}, {"formula": "C", "share_of_atoms": 0.19}, {"formula": "SnS", "space_group": "Pnma", "share_of_atoms": 0.069, "formation_energy_eV_per_atom": -0.522, "structure_is_from": "the Materials Project"}], "energy_above_that_mixture_meV_per_atom": 181}, "structure": {"cell": {"a": 7.473, "b": 7.479, "c": 12.469, "alpha": 92.15, "beta": 100.39, "gamma": 119.47}, "sites": [["N", "2i", 0.1823, 0.3492, 0.045], ["N", "2i", 0.292, 0.5302, 0.9048], ["N", "2i", 0.3086, 0.5239, 0.7972], ["H", "2i", 0.0622, 0.6136, 0.4163], ["H", "2i", 0.1119, 0.2103, 0.072], ["H", "2i", 0.2338, 0.8889, 0.4446], ["H", "2i", 0.1515, 0.6101, 0.0737], ["H", "2i", 0.1785, 0.4865, 0.1901], ["H", "2i", 0.1862, 0.7492, 0.3131], ["H", "2i", 0.3734, 0.821, 0.6167], ["H", "2i", 0.3273, 0.5666, 0.593], ["H", "2i", 0.3686, 0.2206, 0.5375], ["H", "2i", 0.3954, 0.9422, 0.8522], ["H", "2i", 0.4014, 0.6449, 0.1342], ["H", "2i", 0.3668, -0.0257, 0.1925], ["H", "2i", 0.4603, 0.1485, 0.6611], ["H", "2i", 0.584, 0.8876, 0.9228], ["H", "2i", 0.5436, 0.4149, 0.6528], ["H", "2i", 0.4115, 0.2223, 0.3584], ["Sn", "2i", 0.1422, 0.2027, 0.6836], ["C", "2i", 0.1181, 0.7585, 0.3818], ["C", "2i", 0.2116, 0.3526, 0.9419], ["C", "2i", 0.2316, 0.5337, 0.1147], ["C", "2i", 0.4105, 0.7022, 0.7647], ["C", "2i", 0.4242, 0.7144, 0.6475], ["C", "2i", 0.4144, 0.2555, 0.627], ["C", "2i", 0.5137, 0.901, 0.8412], ["S", "2i", 0.1338, 0.1081, 0.8702], ["Cl", "2i", 0.0379, 0.1898, 0.3745]], "relaxed_in": "r²SCAN+rVV10", "before_relaxation": {"source": "a measured one from the Crystallography Open Database", "space_group": "P-1", "cell": {"a": 7.542, "b": 7.765, "c": 12.703, "alpha": 95.48, "beta": 93.3, "gamma": 118.39}, "sites": [["N", "2i", 0.1803, 0.3493, 0.0471], ["N", "2i", 0.2698, 0.5171, 0.9062], ["N", "2i", 0.2717, 0.5074, 0.7962], ["H", "2i", 0.0848, 0.6231, 0.3639], ["H", "2i", 0.1302, 0.2381, 0.0715], ["H", "2i", 0.1526, 0.8068, 0.4509], ["H", "2i", 0.176, 0.5948, 0.1012], ["H", "2i", 0.2303, 0.4971, 0.1912], ["H", "2i", 0.244, 0.8341, 0.3421], ["H", "2i", 0.2967, 0.756, 0.6244], ["H", "2i", 0.3013, 0.5556, 0.608], ["H", "2i", 0.348, 0.1894, 0.5485], ["H", "2i", 0.3885, 0.9412, 0.8203], ["H", "2i", 0.3925, 0.6135, 0.1166], ["H", "2i", 0.4035, 0.0591, 0.1739], ["H", "2i", 0.435, 0.1638, 0.6575], ["H", "2i", 0.4439, 0.8402, 0.9081], ["H", "2i", 0.4784, 0.3743, 0.6346], ["H", "2i", 0.4951, 0.2439, 0.3678], ["Sn", "2i", 0.1136, 0.1952, 0.6895], ["C", "2i", 0.1245, 0.7612, 0.3757], ["C", "2i", 0.1907, 0.3507, 0.9417], ["C", "2i", 0.2506, 0.5286, 0.1201], ["C", "2i", 0.36, 0.6764, 0.7626], ["C", "2i", 0.3663, 0.687, 0.6465], ["C", "2i", 0.3802, 0.2363, 0.6235], ["C", "2i", 0.4557, 0.8665, 0.8358], ["S", "2i", 0.0937, 0.1136, 0.8688], ["Cl", "2i", 0.0698, 0.1755, 0.3632]]}}, "measured": ["The calculation began from the structure of COD 2207261 (Acta Crystallographica E, 2005, doi:10.1107/S1600536805034136)."], "notes_on_the_results": {"notes": ["Its volume ends 9% smaller than in the measured structure from which it began. The calculation leaves out thermal and zero-point expansion.", "The strongest bonds, judged by their lengths, form separate SnC₇N₃H₁₆SCl groups, and the shortest contact between those is H–H at 2.22 Å. Between atoms other than H it is N–S at 3.41 Å.", "Started from a learned potential's guess instead, DFT ends with 44 of the 58 atoms over 0.15 Å from the places that are given, by up to 1.10 Å for H, in a cell that is strained by up to 4%. That is 5 meV lower for all 58 atoms together.", "The formation energy is relative to N₂ molecules, H₂ molecules, grey Sn, graphite, orthorhombic S₈ and Cl₂ molecules.", "No moments survive from a start with parallel spins.", "The band gap is indirect, from the zone-boundary point k = (0, 0.5, 0) to the zone-boundary point k = (0.5, −0.5, 0). The least direct gap lies at a point near k = (0.44, −0.51, 0.26). Here k is in the reciprocal axes of the conventional cell."]}, "run_times": {"relaxation_and_ground_state": ["The learned potential PET-MAD, first guess at the structure, which DFT may not use (58 atoms): 59 s on 4 vCPUs (AMD EPYC).", "r²SCAN+rVV10 single point, 3 runs (58 atoms): from 8 s to 11 s (both of those: 18 k-points, spin-polarised) on 16 vCPUs, summing to 27 s.", "r²SCAN+rVV10 relaxation, 7 runs (58 atoms): from 13 s (75 k-points, 2 steps) to 61 s (18 k-points, 16 steps) on 16 vCPUs, summing to 3.0 min.", "r²SCAN+rVV10 single point with band energies, 3 runs (58 atoms, 18 k-points): from 5 s (bands at 15 k-points) to 29 s (bands at 90 k-points) on 16 vCPUs, summing to 51 s.", "r²SCAN+rVV10+SOC single point with band energies (58 atoms, 12 k-points, bands at 16 k-points): 29 s on 16 vCPUs (Intel Xeon).", "Together these used 81 vCPU-minutes."]}}